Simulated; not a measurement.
{"material": "amorphous SiO₂/largely crystalline HfO₂ with an oxide layer of 75% Ho and 25% Ti", "family": "dipole layers between amorphous silica and largely crystalline hafnia", "design": {"dopant": "Ti", "codopant": "Ho", "share": 75}, "added_cations_1e14_per_cm2": {"Ho": 5.44, "Ti": 1.81}, "method": "Learned potentials made this structure. NEP89 quenched the two films, and PET-MAD relaxed them, and then, with every mass set to 25 u, melted the middle of the stack at 5000 K, held it at 3200 K for 4.5 ps, cooled it to 1400 K in 9 ps and then to 100 K, and relaxed it. r²SCAN in our DFT code at 500 eV (PAW, Γ point, dipole correction) then relaxed it for up to 12 steps, towards 0.12 eV/Å. Atoms tagged 0 stayed where the potentials put them, and those tagged 2 moved as one body. The undoped stacks' and crystalline oxides' values were calculated beforehand in our DFT code, with the same PAW files. A threshold shift is the vacuum step of a blank, which is the same stack with a layer of HfO₂, less this stack's. The learned potential is poor for open 4f shells, so it melted Y in place of Ho, and only the DFT relaxation tells the two apart. There Ho is trivalent, with its 4f electrons held in the core, so their levels are left out of the gap.", "check_against_measurements": "This method missed its check: for six elements, differences between mean shifts were 0.32 V off, where 0.25 was allowed and predicting no change gives 0.44. That supports a large change's direction, and not its size. The other quantities are unchecked. No measured shift was compared for Ho. Measured with Ti alone, in other stacks: about +0.25 V for 1 nm of its oxide (Maeng et al., Applied Physics Letters 96, 082905, 2010).", "limits": "There is no silicon channel, gate metal or fixed charge, and the layer was put at the interface by hand. The potentials have no explicit long-range electrostatics. PET-MAD's energies favour large dipoles more than r²SCAN's do, so it probably exaggerates differences between layers. The slab's free faces can set its gap. The melt's height is fixed by an assumed volume for each oxide, which the added thickness mostly repeats.", "note": "This is one small glass. Its step scatters from glass to glass by 0.6 to 1.2 V, depending on the layer, so only the mean of many is a prediction. A state's shares are as our DFT code divides it among the atoms, and another division would give other shares.", "caution": "Some of these results are doubtful; see the notes after them.", "zero_of_the_shifts": "The blank only adds HfO₂ to HfO₂, which should shift nothing, yet its vacuum step lies 0.26 ± 0.05 V from that of the stack with no layer, for an unknown cause. So the zero of these shifts is unsure by about that much, and those from the blank were mostly more negative than the measured ones. This layer's mean shift is negative from the blank and positive from the stack with no layer, so the calculation doesn't show which way it moves a threshold.", "threshold_shift_of_all_cells_V": {"mean": -0.199, "standard_error": 0.074, "cells": 127, "mean_from_the_stack_with_no_layer": 0.061}, "r2SCAN": {"vacuum_step_hafnia_less_silica_eV": -1.052, "slab_gap_eV": 3.245, "highest_filled_state_shares": {"Si": 0.02, "O": 0.94, "Hf": 0.0, "Ho": 0.02, "Ti": 0.01}, "lowest_empty_state_shares": {"Si": 0.01, "O": 0.21, "Hf": 0.02, "Ho": 0.01, "Ti": 0.76}, "threshold_shift_V": -0.97, "largest_force_left_eV_per_angstrom": 0.067, "dopants": {"Ho": {"effective_coordination_number": 5.17, "oxygen_bond_angstrom": 2.24, "share_of_its_oxygens_on_Si": 0.45, "share_of_its_oxygens_on_Hf": 0.55}, "Ti": {"effective_coordination_number": 4.56, "oxygen_bond_angstrom": 1.898, "share_of_its_oxygens_on_Si": 0.4, "share_of_its_oxygens_on_Hf": 0.5}}, "Si_O_Si_bridges": 40, "oxygens_on_one_Si": 16, "O_O_bonds": 0}, "structure_from_the_learned_potentials": {"cell_angstrom": [10.5, 10.5, 28.0], "elements": "Si O Si O Si O Si Si O O O Si O Si O O O Si O O O O Si O Si O O O O Si O O O O O O Si Si Si Si Si O O O O O Si O O O O O O O O O Si O O O Si Si O O O Si O Si O O Si Si O O Hf Hf O O Hf O Hf O O O O Hf Hf O Hf O Hf O O Hf O O O O O Hf O Hf O O O O Hf O O O O Hf O O Hf O O Hf Hf O O Hf O Hf Hf O Hf O O O Hf O O O Hf O O O O O O Hf Hf O O O Ho Ti Ti Ho O O O O Ho O O Ho Ho O O Ho O O O", "tags": "010100001111110111111101100110010010111010000111100000100001010011010010121221122121122112221112211121211111221211112211122212121221221222121222111111111111111111111", "positions_angstrom": [[3.743, 9.258, 7.113], [5.355, 3.92, 10.587], [0.996, 9.025, 6.271], [3.547, 1.977, 10.713], [5.669, 6.847, 7.279], [3.729, 0.395, 7.326], [1.188, 6.043, 5.952], [9.689, 3.949, 5.721], [4.102, 8.468, 14.192], [9.856, 9.206, 12.4], [7.116, 5.707, 11.396], [8.621, 0.257, 8.744], [1.79, 6.949, 9.83], [1.827, 5.325, 10.192], [6.398, 7.084, 8.704], [8.739, 6.949, 13.111], [1.011, 3.415, 13.562], [7.652, 7.132, 11.99], [0.37, 4.722, 9.756], [9.182, 0.095, 10.224], [4.571, 6.339, 11.311], [1.929, 5.305, 11.821], [3.985, 4.706, 6.073], [3.576, 8.981, 11.322], [2.221, 4.35, 13.154], [5.349, 4.508, 5.148], [6.988, 3.467, 6.981], [7.951, 1.905, 12.096], [0.473, 1.025, 11.881], [10.188, 5.199, 8.386], [9.614, 4.097, 7.348], [6.409, 10.401, 10.769], [8.946, 6.193, 8.671], [3.477, 3.138, 6.312], [1.024, 7.327, 13.556], [4.702, 2.614, 8.394], [5.616, 5.143, 11.63], [3.886, 1.912, 12.33], [4.132, 3.21, 9.807], [4.295, 1.884, 7.009], [6.292, 4.281, 14.579], [2.595, 9.152, 5.964], [4.532, 5.652, 7.324], [8.241, 4.316, 5.015], [0.747, 9.041, 7.882], [2.96, 4.354, 9.554], [0.094, 8.671, 13.758], [8.3, 9.082, 8.309], [8.078, 7.867, 10.564], [8.18, 1.117, 5.977], [0.695, 7.567, 5.605], [9.844, 1.242, 7.986], [0.072, 10.287, 5.783], [0.232, 5.026, 5.134], [1.036, 9.369, 10.35], [2.716, 5.594, 5.548], [6.854, 4.629, 5.83], [5.634, 1.477, 6.197], [7.288, 1.22, 8.388], [3.473, 3.42, 12.795], [9.772, 1.103, 6.335], [6.772, 0.816, 12.017], [5.046, 8.304, 6.776], [3.22, 8.6, 8.506], [3.063, 0.953, 13.348], [8.054, 7.561, 8.986], [6.85, 6.189, 6.34], [1.688, 8.483, 9.181], [0.929, 5.877, 7.563], [10.278, 2.436, 5.537], [10.405, 10.196, 11.208], [7.044, 1.832, 6.892], [1.853, 8.428, 15.948], [2.922, 3.215, 20.972], [8.063, 2.995, 18.791], [1.673, 6.707, 22.558], [5.776, 4.961, 22.982], [1.23, 6.521, 17.268], [2.824, 10.24, 18.913], [0.527, 4.958, 22.985], [1.674, 3.209, 22.558], [4.061, 1.478, 19.279], [8.171, 3.208, 20.973], [7.06, 8.786, 18.527], [9.367, 1.5, 19.4], [9.585, 8.457, 21.454], [6.923, 3.209, 22.559], [6.003, 5.423, 15.691], [3.054, 9.967, 15.153], [0.529, 8.458, 22.979], [4.336, 8.461, 21.454], [5.45, 10.211, 21.169], [1.874, 1.086, 15.745], [5.067, 4.958, 17.464], [5.145, 10.498, 15.26], [0.529, 1.46, 22.981], [8.17, 6.712, 20.972], [7.171, 1.12, 18.042], [2.642, 5.461, 14.296], [2.64, 6.723, 18.848], [2.97, 4.963, 22.93], [8.016, 6.956, 18.916], [0.199, 6.706, 21.169], [3.992, 4.967, 19.305], [4.067, 8.414, 19.333], [9.472, 8.446, 19.311], [8.408, 10.257, 18.833], [9.04, 4.95, 19.196], [0.201, 3.21, 21.168], [2.92, 10.208, 20.971], [9.172, 6.809, 17.276], [9.586, 4.957, 21.455], [1.424, 4.952, 19.144], [7.106, 10.474, 13.447], [0.298, 1.643, 16.9], [3.804, 10.081, 17.189], [8.22, 1.463, 22.93], [1.672, 10.208, 22.556], [0.154, 8.399, 17.205], [1.564, 1.297, 18.57], [1.569, 8.621, 18.691], [9.586, 1.46, 21.455], [5.778, 1.459, 22.984], [6.922, 6.71, 22.557], [2.632, 3.188, 18.787], [2.971, 8.459, 22.929], [10.492, 4.906, 17.612], [2.97, 1.461, 22.924], [9.263, 3.172, 17.206], [8.217, 4.96, 22.927], [4.336, 4.961, 21.455], [1.265, 3.412, 17.193], [8.221, 8.46, 22.93], [8.17, 10.211, 20.973], [1.037, 1.419, 13.728], [5.45, 3.21, 21.17], [2.921, 6.71, 20.972], [5.779, 8.462, 22.981], [3.859, 3.316, 17.2], [0.197, 10.208, 21.169], [1.25, 9.816, 13.929], [4.338, 1.459, 21.453], [6.924, 10.21, 22.56], [5.45, 6.712, 21.167], [6.739, 8.191, 15.483], [9.829, 8.349, 15.177], [5.306, 8.278, 17.337], [1.438, 6.514, 15.25], [5.956, 9.156, 14.205], [5.358, 8.572, 10.517], [5.437, 1.648, 12.499], [10.494, 5.469, 15.468], [3.833, 6.622, 17.234], [9.946, 1.477, 15.001], [8.052, 2.081, 14.19], [6.317, 6.368, 18.219], [6.346, 3.551, 18.093], [3.081, 7.414, 12.517], [5.263, 1.623, 16.997], [6.374, 8.03, 12.528], [6.04, 2.778, 15.173], [8.338, 6.457, 15.12], [9.861, 10.274, 17.362], [7.91, 4.323, 14.367], [5.569, 4.712, 13.2]]}, "structure_after_r2SCAN": {"cell_angstrom": [10.5, 10.5, 28.0], "elements": "Si O Si O Si O Si Si O O O Si O Si O O O Si O O O O Si O Si O O O O Si O O O O O O Si Si Si Si Si O O O O O Si O O O O O O O O O Si O O O Si Si O O O Si O Si O O Si Si O O Hf Hf O O Hf O Hf O O O O Hf Hf O Hf O Hf O O Hf O O O O O Hf O Hf O O O O Hf O O O O Hf O O Hf O O Hf Hf O O Hf O Hf Hf O Hf O O O Hf O O O Hf O O O O O O Hf Hf O O O Ho Ti Ti Ho O O O O Ho O O Ho Ho O O Ho O O O", "tags": "010100001111110111111101100110010010111010000111100000100001010011010010121221122121122112221112211121211111221211112211122212121221221222121222111111111111111111111", "positions_angstrom": [[3.743, 9.258, 7.113], [5.336, 3.976, 10.545], [0.996, 9.025, 6.271], [3.494, 2.059, 10.703], [5.669, 6.847, 7.279], [3.729, 0.395, 7.326], [1.188, 6.043, 5.952], [9.689, 3.949, 5.721], [4.057, 8.547, 14.11], [9.817, 9.256, 12.362], [7.098, 5.764, 11.325], [8.613, 0.255, 8.725], [1.777, 6.979, 9.826], [1.823, 5.358, 10.173], [6.398, 7.084, 8.704], [8.718, 6.975, 13.07], [1.004, 3.485, 13.52], [7.641, 7.175, 11.946], [0.368, 4.739, 9.763], [9.146, 0.108, 10.207], [4.557, 6.406, 11.254], [1.958, 5.351, 11.798], [3.985, 4.706, 6.073], [3.555, 9.005, 11.252], [2.228, 4.412, 13.141], [5.349, 4.508, 5.148], [6.988, 3.467, 6.981], [7.91, 1.944, 12.061], [0.445, 1.086, 11.819], [10.188, 5.199, 8.386], [9.614, 4.097, 7.348], [6.381, 10.413, 10.741], [8.946, 6.193, 8.671], [3.477, 3.138, 6.312], [1.018, 7.399, 13.498], [4.702, 2.614, 8.394], [5.599, 5.209, 11.57], [3.857, 1.975, 12.311], [4.111, 3.256, 9.778], [4.295, 1.884, 7.009], [6.236, 4.351, 14.532], [2.595, 9.152, 5.964], [4.532, 5.652, 7.324], [8.241, 4.316, 5.015], [0.747, 9.041, 7.882], [2.95, 4.401, 9.502], [0.076, 8.732, 13.703], [8.299, 9.085, 8.274], [8.094, 7.908, 10.535], [8.18, 1.117, 5.977], [0.695, 7.567, 5.605], [9.844, 1.242, 7.986], [0.072, 10.287, 5.783], [0.232, 5.026, 5.134], [1.017, 9.405, 10.34], [2.716, 5.594, 5.548], [6.854, 4.629, 5.83], [5.634, 1.477, 6.197], [7.288, 1.22, 8.388], [3.487, 3.482, 12.81], [9.772, 1.103, 6.335], [6.74, 0.846, 11.975], [5.046, 8.304, 6.776], [3.22, 8.6, 8.506], [3.02, 1.022, 13.321], [8.059, 7.568, 8.968], [6.85, 6.189, 6.34], [1.693, 8.513, 9.192], [0.929, 5.877, 7.563], [10.278, 2.436, 5.537], [10.38, 10.24, 11.176], [7.044, 1.832, 6.892], [1.803, 8.514, 15.883], [2.836, 3.321, 20.883], [7.991, 3.1, 18.699], [1.587, 6.813, 22.47], [5.69, 5.068, 22.893], [1.154, 6.626, 17.221], [2.755, 10.34, 18.827], [0.44, 5.064, 22.896], [1.588, 3.316, 22.47], [3.997, 1.58, 19.189], [8.085, 3.315, 20.884], [6.983, 8.887, 18.444], [9.285, 1.601, 19.309], [9.499, 8.564, 21.365], [6.837, 3.316, 22.47], [5.931, 5.498, 15.624], [3.014, 10.05, 15.088], [0.443, 8.564, 22.89], [4.25, 8.568, 21.365], [5.364, 10.317, 21.08], [1.796, 1.146, 15.687], [4.993, 5.055, 17.392], [5.129, 10.537, 15.225], [0.442, 1.566, 22.892], [8.084, 6.819, 20.883], [7.116, 1.225, 17.924], [2.637, 5.541, 14.268], [2.579, 6.835, 18.762], [2.883, 5.069, 22.842], [7.939, 7.056, 18.826], [0.113, 6.812, 21.08], [3.923, 5.075, 19.218], [4.004, 8.515, 19.239], [9.396, 8.548, 19.214], [8.331, 10.36, 18.737], [8.968, 5.05, 19.116], [0.115, 3.316, 21.079], [2.834, 10.315, 20.882], [9.098, 6.892, 17.195], [9.5, 5.064, 21.366], [1.355, 5.043, 19.065], [7.069, 10.519, 13.408], [0.22, 1.734, 16.823], [3.752, 10.185, 17.116], [8.134, 1.569, 22.841], [1.586, 10.314, 22.467], [0.075, 8.487, 17.132], [1.494, 1.39, 18.489], [1.502, 8.733, 18.605], [9.5, 1.566, 21.366], [5.692, 1.566, 22.895], [6.836, 6.817, 22.468], [2.563, 3.276, 18.696], [2.884, 8.566, 22.84], [10.435, 4.997, 17.547], [2.884, 1.568, 22.835], [9.191, 3.276, 17.121], [8.131, 5.067, 22.838], [4.25, 5.067, 21.366], [1.194, 3.499, 17.115], [8.135, 8.566, 22.842], [8.084, 10.318, 20.884], [0.978, 1.492, 13.67], [5.364, 3.316, 21.081], [2.835, 6.816, 20.883], [5.693, 8.569, 22.892], [3.789, 3.408, 17.115], [0.111, 10.315, 21.08], [1.214, 9.89, 13.859], [4.252, 1.566, 21.364], [6.838, 10.316, 22.471], [5.363, 6.818, 21.078], [6.691, 8.213, 15.425], [9.787, 8.419, 15.108], [5.245, 8.379, 17.257], [1.422, 6.605, 15.208], [5.919, 9.202, 14.157], [5.348, 8.586, 10.488], [5.402, 1.676, 12.45], [10.46, 5.583, 15.393], [3.762, 6.73, 17.144], [9.87, 1.572, 14.913], [7.967, 2.154, 14.139], [6.238, 6.479, 18.13], [6.258, 3.628, 18.016], [3.066, 7.462, 12.469], [5.199, 1.714, 16.938], [6.358, 8.069, 12.47], [5.965, 2.845, 15.11], [8.3, 6.508, 15.066], [9.797, 10.369, 17.282], [7.857, 4.379, 14.345], [5.557, 4.794, 13.139]]}, "notes_on_the_results": {"known_limit": "Where our DFT code holds a lanthanide's 4f shell in the core, it uses pslibrary's PAW files with an added f projector. That projector was set by agreement with VASP, so a repeat in VASP isn't wholly independent. "}, "run_times": ["melt and quench of 2 cells with the learned potential PET-MAD, 64 runs (165 atoms): 2,099 to 6,058 s each on 4 vCPUs (AMD EPYC, Intel Xeon).", "r²SCAN relaxation in our DFT code, 128 runs (165 atoms): 140 to 911 s each on 16 vCPUs (AMD EPYC, Intel Xeon).", "HSE06 single point in our DFT code, 4 runs (165 atoms): 481 to 736 s each on 16 vCPUs (AMD EPYC)."]}